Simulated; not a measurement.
{"material": "β-Al₀.₇₅Ga₁.₂₅O₃/β-Al₁.₅In₀.₂₅Ga₀.₂₅O₃ on β-Al₀.₇₅Ga₁.₂₅O₃(010)", "family": "junctions of β-Ga₂O₃'s alloys", "design": {"substrate": "beta-Al0.75Ga1.25O3", "face": "010", "first": "beta-Al0.75Ga1.25O3", "second": "beta-Al1.5In0.25Ga0.25O3"}, "junction": "β-Al₀.₇₅Ga₁.₂₅O₃/β-Al₁.₅In₀.₂₅Ga₀.₂₅O₃ on β-Al₀.₇₅Ga₁.₂₅O₃(010)", "structure": "β-gallia", "substrate": "β-Al₀.₇₅Ga₁.₂₅O₃", "face": "(010)", "method": {"program": "dft", "version": "0.2.0 for most permittivities and relaxations of superlattices", "settings": "PAW at 520 eV. Each layer is relaxed in r²SCAN as a strained bulk crystal. Its band edges are those of a dielectric-dependent hybrid, which is PBE0 with its share of exact exchange set once to the inverse of the layer's electronic permittivity in r²SCAN. r²SCAN adds the shifts from a finer k-mesh and from spin–orbit coupling. The potentials at the atoms of an r²SCAN superlattice line up the two layers, whose middles are held while the interfaces relax, and the barriers are the mean of its two interfaces'."}, "check_against_measurements": {"summary": "The barrier for electrons was compared with 10 measured junctions of β-(Al,Ga)₂O₃ on β-Ga₂O₃ (Bhuiyan et al., 2020, 2021 and 2023; Wakabayashi et al., 2018), each a valence offset from photoemission plus measured gaps, with up to 52% Al, which was rounded to eighths. Its mean error was 0.07 eV in a value and 0.12 eV in a change between two junctions, but nine of the ten come from one laboratory and are uncertain by 0.15 to 0.2 eV, and four are on (100), which isn't offered here since its calculated value depends by up to 0.2 eV on where the alloy's cell is cut. The barrier for holes, on which the type of alignment rests, failed its check, and the face's effect, alloys with In or more Al, other substrates and the gaps are unchecked.", "properties": {"barrier for electrons": {"bar": "met", "least_change_taken_as_resolved": "0.2 eV"}}, "failed": {"barrier for holes": "an error in a change of 0.133 eV, against a bar of 0.06 and 0.125 for predicting no change"}}, "warnings": "An alloy is one small ordered cell, the interfaces are undoped, and the atoms don't vibrate. Whether a layer could be grown, or would relax its strain, separate or take another structure, is untested.", "definitions": "The barrier for electrons is the second layer's conduction edge less the first's, and that for holes is the first's valence edge less the second's. Of the four methods, the last is the result, and the only one that the check against measurements speaks of. The substrate only sets the lattice in the plane. Strain is positive under tension, against a lattice that in an alloy is interpolated linearly between calculated ones.", "barriers_from_the_first_layer_into_the_second_eV": {"r²SCAN": {"electrons": 0.158, "holes": 0.032}, "HSE06": {"electrons": 0.091, "holes": 0.051}, "dielectric-dependent hybrid": {"electrons": 0.164, "holes": 0.209}, "that hybrid with spin–orbit coupling": {"electrons": 0.165, "holes": 0.209}}, "calculated_alignment": "straddling (type I)", "layers": [{"material": "β-Al₀.₇₅Ga₁.₂₅O₃", "is_an_ordered_model_of_an_alloy": true, "strains_along_the_cell_vectors_in_the_plane_percent": [0.0, 0.0], "principal_strains_in_the_plane_percent": [-0.0, 0.0], "strain_along_the_growth_percent": -0.58, "mean_bonds_A": {"Al–O": 1.932, "Ga–O": 1.984, "Ga–O in tetrahedra": 1.841}, "electronic_permittivity_r2scan": 3.44, "share_of_exact_exchange": 0.29, "orbitals_of_the_edges_r2scan": {"valence": {"O 2p": 0.985, "Ga 3d": 0.005}, "conduction": {"O 2s": 0.309, "O 2p": 0.053, "Al 3s": 0.129, "Ga 4s": 0.496, "Ga 4p": 0.012}}, "gap_eV": {"r²SCAN": 3.689, "HSE06": 4.825, "dielectric-dependent hybrid": 5.972, "that hybrid with spin–orbit coupling": 5.973}, "structure_before_relaxing_A": {"symbols": ["O", "O", "O", "O", "O", "O", "O", "O", "O", "O", "O", "O", "Al", "Al", "Al", "Ga", "Ga", "Ga", "Ga", "Ga"], "cell": [[5.738, 0.0, 0.0], [-2.903396, 11.732079, 0.0], [0.0, 0.0, 2.991]], "positions": [[0.15212, 1.935793, 0.0], [2.728206, 2.02965, 0.0], [0.034582, 5.819111, 0.0], [2.800022, 5.912968, 0.0], [0.106397, 9.70243, 0.0], [2.682484, 9.796286, 0.0], [4.25172, 0.046928, 1.4955], [1.558095, 3.83639, 1.4955], [4.134182, 3.930247, 1.4955], [-1.299578, 7.801833, 1.4955], [1.276508, 7.895689, 1.4955], [-1.417117, 11.685151, 1.4955], [2.949113, 3.988907, 0.0], [-0.114509, 7.743172, 0.0], [1.337189, 1.877133, 1.4955], [1.497415, 9.854947, 1.4955], [4.300404, 1.055887, 0.0], [-1.4658, 10.676192, 0.0], [-0.014102, 4.810153, 1.4955], [2.848706, 6.921927, 1.4955]]}, "structure_after_relaxing_A": {"symbols": ["O", "O", "O", "O", "O", "O", "O", "O", "O", "O", "O", "O", "Al", "Al", "Al", "Ga", "Ga", "Ga", "Ga", "Ga"], "cell": [[5.738, 0.0, 0.0], [-2.903396, 11.732079, 0.0], [0.0, 0.0, 2.973587]], "positions": [[0.208004, 1.953868, 0.0], [2.710891, 2.075685, 0.0], [0.019542, 5.85516, 0.0], [2.798989, 5.834285, 0.0], [0.080509, 9.649936, 0.0], [2.70541, 9.78351, 0.0], [4.257364, 0.053898, 1.486793], [1.571164, 3.815975, 1.486793], [4.086894, 3.926455, 1.486793], [-1.266184, 7.754303, 1.486793], [1.24166, 7.859703, 1.486793], [-1.412066, 11.775427, 1.486793], [2.919724, 3.990357, 0.0], [-0.10968, 7.711602, 0.0], [1.368629, 1.90306, 1.486793], [1.4819, 9.856323, 1.486793], [4.317412, 1.122059, 0.0], [-1.453386, 10.705687, 0.0], [-0.030738, 4.787496, 1.486793], [2.850003, 6.906006, 1.486793]]}}, {"material": "β-Al₁.₅In₀.₂₅Ga₀.₂₅O₃", "is_an_ordered_model_of_an_alloy": true, "strains_along_the_cell_vectors_in_the_plane_percent": [0.33, -0.12], "principal_strains_in_the_plane_percent": [-0.41, 0.45], "strain_along_the_growth_percent": 0.1, "mean_bonds_A": {"In–O": 2.127, "Al–O": 1.948, "Al–O in tetrahedra": 1.779, "Ga–O in tetrahedra": 1.825}, "electronic_permittivity_r2scan": 3.21, "share_of_exact_exchange": 0.312, "orbitals_of_the_edges_r2scan": {"valence": {"O 2p": 0.978, "Al 3p": 0.013}, "conduction": {"O 2s": 0.277, "O 2p": 0.118, "In 5s": 0.218, "Al 3s": 0.198, "Al 3p": 0.02, "Ga 4s": 0.158, "Ga 4p": 0.006}}, "gap_eV": {"r²SCAN": 3.879, "HSE06": 4.967, "dielectric-dependent hybrid": 6.345, "that hybrid with spin–orbit coupling": 6.346}, "structure_before_relaxing_A": {"symbols": ["O", "O", "O", "O", "O", "O", "O", "O", "O", "O", "O", "O", "In", "Al", "Al", "Al", "Al", "Al", "Ga", "Al"], "cell": [[5.738, 0.0, 0.0], [-2.903396, 11.732079, 0.0], [0.0, 0.0, 2.988653]], "positions": [[0.15212, 1.935793, 0.0], [2.728206, 2.02965, 0.0], [0.034582, 5.819111, 0.0], [2.800022, 5.912968, 0.0], [0.106397, 9.70243, 0.0], [2.682484, 9.796286, 0.0], [4.25172, 0.046928, 1.494326], [1.558095, 3.83639, 1.494326], [4.134182, 3.930247, 1.494326], [-1.299578, 7.801833, 1.494326], [1.276508, 7.895689, 1.494326], [-1.417117, 11.685151, 1.494326], [2.949113, 3.988907, 0.0], [-0.114509, 7.743172, 0.0], [1.337189, 1.877133, 1.494326], [1.497415, 9.854947, 1.494326], [4.300404, 1.055887, 0.0], [-1.4658, 10.676192, 0.0], [-0.014102, 4.810153, 1.494326], [2.848706, 6.921927, 1.494326]]}, "structure_after_relaxing_A": {"symbols": ["O", "O", "O", "O", "O", "O", "O", "O", "O", "O", "O", "O", "In", "Al", "Al", "Al", "Al", "Al", "Ga", "Al"], "cell": [[5.738, 0.0, 0.0], [-2.903396, 11.732079, 0.0], [0.0, 0.0, 2.991966]], "positions": [[0.129418, 1.699109, -0.0], [2.678369, 1.821984, -0.0], [0.103348, 5.969682, 0.0], [2.844933, 6.1789, 0.0], [0.08449, 9.728032, -0.0], [2.65378, 9.849404, -0.0], [4.227222, 0.008124, 1.495983], [1.413986, 3.693827, 1.495983], [4.310375, 3.878893, 1.495983], [-1.2374, 7.844722, 1.495983], [1.305348, 7.998954, 1.495983], [-1.45234, 11.562433, 1.495983], [2.908954, 4.02255, -0.0], [-0.065093, 7.834603, 0.0], [1.282117, 1.692394, 1.495983], [1.470409, 9.902662, 1.495983], [4.262322, 0.953064, -0.0], [-1.490882, 10.631714, -0.0], [0.029549, 4.921845, 1.495983], [2.887135, 7.127898, 1.495983]]}}], "superlattice": {"thicknesses_A": {"β-Al₀.₇₅Ga₁.₂₅O₃": 10.4, "β-Al₁.₅In₀.₂₅Ga₀.₂₅O₃": 10.5}, "atoms_held": [2, 5, 9, 12, 16, 19, 22, 25, 29, 32, 36, 39, 44, 47, 50, 53, 58, 61, 64, 67, 71, 74, 78, 81, 85, 88, 93, 96, 100, 103, 107, 110, 113, 116, 121, 124, 127, 130, 135, 138], "structure_before_relaxing_A": {"symbols": ["O", "O", "O", "O", "O", "O", "O", "O", "O", "O", "O", "O", "O", "O", "O", "O", "O", "O", "O", "O", "O", "O", "O", "O", "O", "O", "O", "O", "O", "O", "O", "O", "O", "O", "O", "O", "O", "O", "O", "O", "O", "O", "Al", "Al", "Al", "Al", "Al", "Al", "Al", "Al", "Al", "Al", "Ga", "Ga", "Ga", "Ga", "Ga", "Ga", "Ga", "Ga", "Ga", "Ga", "Ga", "Ga", "Ga", "Ga", "Ga", "Ga", "Ga", "Ga", "O", "O", "O", "O", "O", "O", "O", "O", "O", "O", "O", "O", "O", "O", "O", "O", "O", "O", "O", "O", "O", "O", "O", "O", "O", "O", "O", "O", "O", "O", "O", "O", "O", "O", "O", "O", "O", "O", "O", "O", "O", "O", "In", "In", "In", "Al", "Al", "Al", "Al", "Al", "Al", "Al", "Al", "Al", "Al", "Al", "Al", "Al", "Al", "Al", "Al", "Al", "Al", "Ga", "Ga", "Ga", "Ga", "Al", "Al", "Al"], "cell": [[5.738, 0.0, 0.0], [-2.903396, 11.732079, 0.0], [0.0, 0.0, 20.879436]], "positions": [[0.208004, 1.953868, 0.0], [0.208004, 1.953868, 2.973587], [0.208004, 1.953868, 5.947174], [0.208004, 1.953868, 8.920761], [2.710891, 2.075685, 2.973587], [2.710891, 2.075685, 5.947174], [2.710891, 2.075685, 8.920761], [0.019542, 5.85516, 0.0], [0.019542, 5.85516, 2.973587], [0.019542, 5.85516, 5.947174], [0.019542, 5.85516, 8.920761], [2.798989, 5.834285, 2.973587], [2.798989, 5.834285, 5.947174], [2.798989, 5.834285, 8.920761], [0.080509, 9.649936, 0.0], [0.080509, 9.649936, 2.973587], [0.080509, 9.649936, 5.947174], [0.080509, 9.649936, 8.920761], [2.70541, 9.78351, 2.973587], [2.70541, 9.78351, 5.947174], [2.70541, 9.78351, 8.920761], [4.257364, 0.053898, 1.486793], [4.257364, 0.053898, 4.46038], [4.257364, 0.053898, 7.433967], [1.571164, 3.815975, 1.486793], [1.571164, 3.815975, 4.46038], [1.571164, 3.815975, 7.433967], [1.571164, 3.815975, 10.407554], [4.086894, 3.926455, 1.486793], [4.086894, 3.926455, 4.46038], [4.086894, 3.926455, 7.433967], [-1.266184, 7.754303, 1.486793], [-1.266184, 7.754303, 4.46038], [-1.266184, 7.754303, 7.433967], [-1.266184, 7.754303, 10.407554], [1.24166, 7.859703, 1.486793], [1.24166, 7.859703, 4.46038], [1.24166, 7.859703, 7.433967], [1.49133, 0.043348, 1.486793], [1.49133, 0.043348, 4.46038], [1.49133, 0.043348, 7.433967], [1.49133, 0.043348, 10.407554], [2.919724, 3.990357, 0.0], [2.919724, 3.990357, 2.973587], [2.919724, 3.990357, 5.947174], [2.919724, 3.990357, 8.920761], [-0.10968, 7.711602, 2.973587], [-0.10968, 7.711602, 5.947174], [-0.10968, 7.711602, 8.920761], [1.368629, 1.90306, 1.486793], [1.368629, 1.90306, 4.46038], [1.368629, 1.90306, 7.433967], [1.4819, 9.856323, 1.486793], [1.4819, 9.856323, 4.46038], [1.4819, 9.856323, 7.433967], [1.4819, 9.856323, 10.407554], [4.317412, 1.122059, 0.0], [4.317412, 1.122059, 2.973587], [4.317412, 1.122059, 5.947174], [4.317412, 1.122059, 8.920761], [-1.453386, 10.705687, 2.973587], [-1.453386, 10.705687, 5.947174], [-1.453386, 10.705687, 8.920761], [-0.030738, 4.787496, 1.486793], [-0.030738, 4.787496, 4.46038], [-0.030738, 4.787496, 7.433967], [2.850003, 6.906006, 1.486793], [2.850003, 6.906006, 4.46038], [2.850003, 6.906006, 7.433967], [2.850003, 6.906006, 10.407554], [0.129418, 1.699109, 11.903538], [0.129418, 1.699109, 14.895504], [0.129418, 1.699109, 17.88747], [2.678369, 1.821984, 11.903538], [2.678369, 1.821984, 14.895504], [2.678369, 1.821984, 17.88747], [2.678369, 1.821984, 0.0], [0.103348, 5.969682, 11.903538], [0.103348, 5.969682, 14.895504], [0.103348, 5.969682, 17.88747], [2.844933, 6.1789, 11.903538], [2.844933, 6.1789, 14.895504], [2.844933, 6.1789, 17.88747], [2.844933, 6.1789, 0.0], [0.08449, 9.728032, 11.903538], [0.08449, 9.728032, 14.895504], [0.08449, 9.728032, 17.88747], [2.65378, 9.849404, 11.903538], [2.65378, 9.849404, 14.895504], [2.65378, 9.849404, 17.88747], [2.65378, 9.849404, 0.0], [4.227222, 0.008124, 10.407554], [4.227222, 0.008124, 13.39952], [4.227222, 0.008124, 16.391486], [4.227222, 0.008124, 19.383452], [1.413986, 3.693827, 13.39952], [1.413986, 3.693827, 16.391486], [1.413986, 3.693827, 19.383452], [4.310375, 3.878893, 10.407554], [4.310375, 3.878893, 13.39952], [4.310375, 3.878893, 16.391486], [4.310375, 3.878893, 19.383452], [-1.2374, 7.844722, 13.39952], [-1.2374, 7.844722, 16.391486], [-1.2374, 7.844722, 19.383452], [1.305348, 7.998954, 10.407554], [1.305348, 7.998954, 13.39952], [1.305348, 7.998954, 16.391486], [1.305348, 7.998954, 19.383452], [-1.45234, 11.562433, 13.39952], [-1.45234, 11.562433, 16.391486], [-1.45234, 11.562433, 19.383452], [2.908954, 4.02255, 11.903538], [2.908954, 4.02255, 14.895504], [2.908954, 4.02255, 17.88747], [-0.065093, 7.834603, 11.903538], [-0.065093, 7.834603, 14.895504], [-0.065093, 7.834603, 17.88747], [-0.065093, 7.834603, 0.0], [1.282117, 1.692394, 10.407554], [1.282117, 1.692394, 13.39952], [1.282117, 1.692394, 16.391486], [1.282117, 1.692394, 19.383452], [1.470409, 9.902662, 13.39952], [1.470409, 9.902662, 16.391486], [1.470409, 9.902662, 19.383452], [4.262322, 0.953064, 11.903538], [4.262322, 0.953064, 14.895504], [4.262322, 0.953064, 17.88747], [-1.490882, 10.631714, 11.903538], [-1.490882, 10.631714, 14.895504], [-1.490882, 10.631714, 17.88747], [-1.490882, 10.631714, 0.0], [0.029549, 4.921845, 10.407554], [0.029549, 4.921845, 13.39952], [0.029549, 4.921845, 16.391486], [0.029549, 4.921845, 19.383452], [2.887135, 7.127898, 13.39952], [2.887135, 7.127898, 16.391486], [2.887135, 7.127898, 19.383452]]}, "structure_after_relaxing_A": {"symbols": ["O", "O", "O", "O", "O", "O", "O", "O", "O", "O", "O", "O", "O", "O", "O", "O", "O", "O", "O", "O", "O", "O", "O", "O", "O", "O", "O", "O", "O", "O", "O", "O", "O", "O", "O", "O", "O", "O", "O", "O", "O", "O", "Al", "Al", "Al", "Al", "Al", "Al", "Al", "Al", "Al", "Al", "Ga", "Ga", "Ga", "Ga", "Ga", "Ga", "Ga", "Ga", "Ga", "Ga", "Ga", "Ga", "Ga", "Ga", "Ga", "Ga", "Ga", "Ga", "O", "O", "O", "O", "O", "O", "O", "O", "O", "O", "O", "O", "O", "O", "O", "O", "O", "O", "O", "O", "O", "O", "O", "O", "O", "O", "O", "O", "O", "O", "O", "O", "O", "O", "O", "O", "O", "O", "O", "O", "O", "O", "In", "In", "In", "Al", "Al", "Al", "Al", "Al", "Al", "Al", "Al", "Al", "Al", "Al", "Al", "Al", "Al", "Al", "Al", "Al", "Al", "Ga", "Ga", "Ga", "Ga", "Al", "Al", "Al"], "cell": [[5.738, 0.0, 0.0], [-2.903396, 11.732079, 0.0], [0.0, 0.0, 20.879436]], "positions": [[0.203009, 1.846258, -0.011861], [0.217405, 1.924032, 2.95539], [0.208004, 1.953868, 5.947174], [0.218184, 1.856903, 8.922302], [2.70847, 2.066379, 2.962017], [2.710891, 2.075685, 5.947174], [2.70345, 2.037972, 8.905728], [0.048672, 5.919638, 0.031212], [0.018888, 5.867689, 2.978558], [0.019542, 5.85516, 5.947174], [0.042408, 5.911953, 8.886786], [2.78589, 5.845203, 2.954755], [2.798989, 5.834285, 5.947174], [2.797843, 5.852257, 8.958827], [0.051917, 9.693485, -0.058016], [0.082954, 9.650641, 2.971822], [0.080509, 9.649936, 5.947174], [0.089872, 9.667372, 8.912769], [2.702478, 9.793226, 2.963499], [2.70541, 9.78351, 5.947174], [2.693159, 9.778412, 8.937991], [4.237795, 0.041407, 1.479568], [4.257364, 0.053898, 4.46038], [4.257651, 0.049955, 7.432577], [1.556959, 3.810813, 1.47998], [1.571164, 3.815975, 4.46038], [1.564144, 3.811114, 7.428904], [1.506626, 3.753544, 10.283067], [4.071907, 3.962976, 1.515255], [4.086894, 3.926455, 4.46038], [4.086199, 3.936257, 7.398049], [-1.27641, 7.778982, 1.479014], [-1.266184, 7.754303, 4.46038], [-1.273865, 7.767059, 7.430466], [-1.243758, 7.819563, 10.404223], [1.247886, 7.891193, 1.465327], [1.24166, 7.859703, 4.46038], [1.244783, 7.867746, 7.428909], [1.485436, -0.035749, 1.410112], [1.49133, 0.043348, 4.46038], [1.49593, 0.021155, 7.440798], [1.466505, -0.072207, 10.480201], [2.897722, 3.987842, 0.05998], [2.910289, 3.990665, 2.985103], [2.919724, 3.990357, 5.947174], [2.907068, 3.970946, 8.848133], [-0.114154, 7.729089, 2.97221], [-0.10968, 7.711602, 5.947174], [-0.101319, 7.757404, 8.906373], [1.367678, 1.845416, 1.460726], [1.368629, 1.90306, 4.46038], [1.366887, 1.872214, 7.440046], [1.499988, 9.865625, 1.452879], [1.4819, 9.856323, 4.46038], [1.483569, 9.863145, 7.43374], [1.487475, 9.887051, 10.444975], [4.293953, 1.062108, -0.043294], [4.316408, 1.109301, 2.962898], [4.317412, 1.122059, 5.947174], [4.303635, 1.092558, 8.94068], [-1.449672, 10.707341, 2.958202], [-1.453386, 10.705687, 5.947174], [-1.460645, 10.687201, 8.932771], [-0.036744, 4.807168, 1.490258], [-0.030738, 4.787496, 4.46038], [-0.033917, 4.797794, 7.431758], [2.846887, 6.903179, 1.450509], [2.850003, 6.906006, 4.46038], [2.847879, 6.905396, 7.442034], [2.862786, 7.004634, 10.406244], [0.135442, 1.789358, 11.907575], [0.129418, 1.699109, 14.895504], [0.129394, 1.754568, 17.895335], [2.693815, 1.857532, 11.905505], [2.678369, 1.821984, 14.895504], [2.688634, 1.84585, 17.891253], [2.701598, 2.033343, 0.00335], [0.044756, 5.901336, 11.867358], [0.103348, 5.969682, 14.895504], [0.061666, 5.910887, 17.928721], [2.818209, 6.109215, 12.00519], [2.844933, 6.1789, 14.895504], [2.824001, 6.150432, 17.849455], [2.795577, 5.898545, -0.108506], [0.062301, 9.707679, 11.951773], [0.08449, 9.728032, 14.895504], [0.072341, 9.705668, 17.903512], [2.692254, 9.83413, 11.977119], [2.65378, 9.849404, 14.895504], [2.655757, 9.854776, 17.87775], [2.692159, 9.855794, -0.081504], [4.242101, 0.058591, 10.457762], [4.234876, 0.015903, 13.398907], [4.227222, 0.008124, 16.391486], [4.228106, -0.001746, 19.333782], [1.438197, 3.697365, 13.381499], [1.413986, 3.693827, 16.391486], [1.496796, 3.749756, 19.506064], [4.198685, 3.894866, 10.180347], [4.315772, 3.851543, 13.385619], [4.310375, 3.878893, 16.391486], [4.186357, 3.902712, 19.601518], [-1.237161, 7.827891, 13.405124], [-1.2374, 7.844722, 16.391486], [-1.277197, 7.771911, 19.390263], [1.238246, 7.914995, 10.418069], [1.294682, 7.98754, 13.404696], [1.305348, 7.998954, 16.391486], [1.302044, 7.949196, 19.386854], [-1.447245, 11.595219, 13.416266], [-1.45234, 11.562433, 16.391486], [-1.434796, 11.62922, 19.369349], [2.954726, 4.019769, 11.841395], [2.908954, 4.02255, 14.895504], [2.934917, 4.029009, 17.94146], [-0.087057, 7.786795, 11.907744], [-0.065093, 7.834603, 14.895504], [-0.085574, 7.793969, 17.905572], [-0.105706, 7.771168, -0.006574], [1.32596, 1.793845, 10.432628], [1.291539, 1.729769, 13.414158], [1.282117, 1.692394, 16.391486], [1.325167, 1.772805, 19.371424], [1.46071, 9.896448, 13.415572], [1.470409, 9.902662, 16.391486], [1.464619, 9.875312, 19.359689], [4.284504, 1.004273, 11.9375], [4.262322, 0.953064, 14.895504], [4.273966, 0.971775, 17.870484], [-1.475799, 10.655412, 11.933353], [-1.490882, 10.631714, 14.895504], [-1.488862, 10.641248, 17.896615], [-1.472192, 10.671002, -0.033053], [0.004208, 4.843178, 10.355824], [0.037301, 4.904103, 13.399208], [0.029549, 4.921845, 16.391486], [-0.004259, 4.847654, 19.44189], [2.881362, 7.133091, 13.424644], [2.887135, 7.127898, 16.391486], [2.857917, 7.016091, 19.382963]]}}, "run_times": ["r²SCAN relaxation of a strained layer in the DFT code, 2 runs (20 atoms): 28 to 29 s each on 16 vCPUs (AMD EPYC).", "r²SCAN bands and permittivity of a strained layer in the DFT code, 2 runs (20 atoms): 78 to 85 s each on 16 vCPUs (AMD EPYC).", "r²SCAN, HSE06, dielectric-dependent hybrid and spin–orbit levels of a strained layer in the DFT code, 2 runs (20 atoms): 82 to 176 s each on 16 vCPUs (AMD EPYC, Intel Xeon).", "r²SCAN relaxation of the superlattice (140 atoms): 107 s on 16 vCPUs (AMD EPYC)."]}